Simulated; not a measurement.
{"formula": "MnSnRuO6", "space_group": "P4_2nm", "property": "orbital make-up of the electronic states", "method": {"name": "r²SCAN+U (U = 1.7 eV on Mn), with Löwdin's projections of the states", "program": "our DFT code", "known_error": "In our tests on eleven compounds of Cr to Ni, VASP's U, which acts on other orbitals than our DFT code's, gave the d states 1 to 9 points more of the valence edge, in one made the lowest empty state another band's, and moved the d states' centre up by up to 0.4 eV and the anion's p down by up to 0.6 in the five where those were compared, while another choice of orbitals often changes a share by 10 to 60% of itself."}, "notes": ["Our DFT code projects the states on free atoms' orbitals, made orthogonal by Löwdin's method, and our own script averages over energy, so counts and shares are approximate.", "A shell's centre is the mean energy of the middle 80% of its filled states, over all its element's atoms, and its marks are the means around their 10% and 90% points. Its count includes its share of the bonds, so a formally empty shell has one too.", "What a shell has below the lowest energy that is counted, as in the 2s bands of N, O and F, is left out, so its count can be short.", "Energies are from the valence-band top, and states are counted down to −12 eV, or −17 for Sn 5s. A shell may have gaps between its marks, so its centre is a mean and needn't be a level. Weight in a distant band can pull a mark far out, and the centre too.", "The U lowers the filled states of the shell that it acts on and raises the empty ones, so these figures depend on its size.", "The shares of the highest filled and the lowest empty state are means over any states that are degenerate with them. Those within 0.3 eV can differ, since a flatter band nearby can outweigh that state.", "The rest of the states lies in shells that aren't named, such as most elements' outer s, or in no orbital, as between the atoms. Most metals' empty p shells aren't projected on, so their neighbours' counts and shares take in part of that weight.", "These states are calculated without spin–orbit coupling, which would split Sn 5p.", "The remaining notes are on the crystal's structure and ground state.", "The magnetic orders were compared without spin–orbit coupling, which is strong on Ru, and can change which is lowest.", "r²SCAN+U can choose the wrong magnetic order, or give one to a crystal that really has none."], "caution": "The crystal's structure or ground state is in some doubt; see the notes after the results.", "values": {"filled_shells": {"Mn 3d": {"electrons_per_atom": 4.8, "centre_eV": -5.19, "lower_mark_eV": -7.1, "upper_mark_eV": -2.5}, "Sn 5s": {"electrons_per_atom": 0.6, "centre_eV": -7.89, "lower_mark_eV": -8.9, "upper_mark_eV": -3.4}, "Sn 5p": {"electrons_per_atom": 0.8, "centre_eV": -5.75, "lower_mark_eV": -7.5, "upper_mark_eV": -2.9}, "Ru 4d": {"electrons_per_atom": 5.8, "centre_eV": -3.72, "lower_mark_eV": -7.2, "upper_mark_eV": -0.7}, "O 2p": {"electrons_per_atom": 4.9, "centre_eV": -4.28, "lower_mark_eV": -7.2, "upper_mark_eV": -1.9}}, "shares_within_0.3_eV_of_the_valence_band_top_percent": {"Ru 4d": 67, "O 2p": 23, "Mn 3d": 6, "Sn 5s": 1, "Sn 5p": 1, "the rest": 3}, "shares_within_0.3_eV_of_the_conduction_band_bottom_percent": {"Ru 4d": 32, "Mn 3d": 31, "O 2p": 28, "Sn 5s": 2, "Sn 5p": 1, "the rest": 7}, "shares_of_the_highest_filled_state_percent": {"Ru 4d": 67, "O 2p": 26, "Mn 3d": 3, "the rest": 3}, "shares_of_the_lowest_empty_state_percent": {"Mn 3d": 49, "O 2p": 21, "Ru 4d": 15, "Sn 5s": 2, "Sn 5p": 1, "the rest": 13}, "other_spins_edge_below_the_valence_band_top_eV": 0.53, "other_spins_edge_above_the_conduction_band_bottom_eV": 1.13, "top_and_bottom_have_opposite_spins": false}, "structure": {"cell": {"a": 4.574, "c": 9.219}, "sites": [["Mn", "2a", 0, 0, 0], ["Sn", "2a", 0, 0, 0.3329], ["Ru", "2a", 0, 0, 0.6663], ["O", "4c", 0.1839, 0.1839, 0.8387], ["O", "4c", 0.2007, 0.2007, 0.5031], ["O", "4c", 0.1961, 0.1961, 0.1583]], "relaxed_in": "r²SCAN+U (U = 1.7 eV on Mn)", "starting_structure": "a calculated one from the Alexandria database"}, "ground_state": {"method": "r²SCAN+U", "program": "our DFT code", "energy_above_hull_meV_per_atom": 46, "magnetic_order": "ferrimagnetic"}, "notes_on_the_results": {"notes": ["The remaining notes are on the crystal's structure and ground state.", "The electrons with a U may settle in several states, and this is the lowest that a search found in this cell.", "The crystal has moments on Ru, which has no U, and in our tests on such compounds so narrow a gap in r²SCAN+U was typically a seventh of HSE06's."]}, "run_times": {"this_property": ["Our DFT code, r²SCAN+U single point with density of states (18 atoms, 196 k-points, 864-point k-mesh for the density of states, spin-polarised): 72 s on 16 vCPUs (AMD EPYC)."]}}